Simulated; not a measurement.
{"formula": "Mg3In7", "space_group": "C2/m", "property": "Bader charges", "method": {"name": "r²SCAN, with Bader's analysis of the density", "program": "our DFT code", "known_error": "In our tests on over 100 crystals, our DFT code's and VASP's mean charges of an element differed by 0.01 e in the median, and by about 0.3 e at most, in perchlorates, where our DFT code's match a calculation with all the electrons."}, "notes": ["Sites are numbered by element in the order of the structure's list, and are given only where an element's atoms differ by 0.05 e or more.", "A Bader charge is not an oxidation state: in a salt it's usually smaller, and in an alloy it also counts how the atoms share the space.", "Our own script averages the atoms' charges, and gives any maximum of the density on a bond between two like atoms of a non-metal or metalloid to those atoms.", "Electrons between the atoms, as in an electride, count as an atom's unless the density has a maximum there."], "values": {"mean_charges_e": {"Mg": 1.43, "In": -0.61}, "charges_of_unlike_sites_e": {"In1": -0.54, "In2": -0.71, "In3": -0.71, "In4": -0.45}, "mean_basin_volumes_Å3": {"Mg": 8.5, "In": 30.6}}, "structure": {"cell": {"a": 16.612, "b": 4.594, "c": 6.44, "beta": 102.64}, "sites": [["Mg", "2a", 0, 0, 0], ["Mg", "4i", 0.197, 0, 0.6026], ["In", "2c", 0, 0, 0.5], ["In", "4i", 0.2029, 0, 0.11], ["In", "4i", 0.3944, 0, 0.6954], ["In", "4i", 0.4035, 0, 0.1958]], "relaxed_in": "r²SCAN", "starting_structure": "a calculated one from the Alexandria database"}, "ground_state": {"method": "r²SCAN", "program": "our DFT code", "energy_above_hull_meV_per_atom": 18, "magnetic_order": "none"}, "run_times": {"this_property": ["Our DFT code, r²SCAN single point with Bader charges (10 atoms, 405 k-points): 11 s on 16 vCPUs (AMD EPYC)."]}}